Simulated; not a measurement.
{"formula": "Ca3C3Se", "space_group": "P-6m2", "property": "spin–orbit splittings at the band edges", "method": {"name": "r²SCAN with spin–orbit coupling", "program": "dft", "known_error": "In our tests on 11 semiconductors with no atom heavier than tellurium, r²SCAN's split-off energies were typically 5% under the measured ones (in Carrier and Wei, arXiv:cond-mat/0403409), while its gaps are usually too narrow, and its spin splittings have had only one test against measurement (Sakano et al., arXiv:1205.3005)."}, "notes": ["The bands, and so the gap, were made self-consistent with spin–orbit coupling, with no atom moved.", "The remaining notes are on the crystal's structure and ground state.", "The gap in r²SCAN is typically 20 to 30% too narrow, by our tests."], "values": {"r²SCAN_gap_without_the_coupling_eV": 1.45, "r²SCAN_gap_with_the_coupling_eV": 1.42, "valence_top_at": "A", "conduction_bottom_at": "M", "valence_spin_splitting_meV": 0, "valence_spin_splitting_coefficient_α_eV_Å": "under 0.05", "conduction_spin_splitting_meV": 0, "conduction_spin_splitting_coefficient_α_eV_Å": "under 0.05"}, "structure": {"cell": {"a": 4.076, "c": 9.236}, "sites": [["Ca", "1a", 0, 0, 0], ["Ca", "2h", "1/3", "2/3", 0.3053], ["C", "1e", "2/3", "1/3", 0], ["C", "2i", "2/3", "1/3", 0.1439], ["Se", "1b", 0, 0, 0.5]], "relaxed_in": "r²SCAN", "starting_structure": "a calculated one from the Open Quantum Materials Database"}, "ground_state": {"method": "r²SCAN", "program": "dft", "energy_above_hull_meV_per_atom": 95, "magnetic_order": "none"}, "notes_on_the_results": {"notes": ["Without the coupling, neither edge is a threefold level that lies clear of the other bands, so no split-off energy is given.", "Spins at the valence edge: the band's two branches lie within 1 meV of each other. Near A they have no splitting that is linear in k, or one with a coefficient under 0.05 eV Å.", "Spins at the conduction edge: the band's two branches lie within 1 meV of each other. Near M they have no splitting that is linear in k, or one with a coefficient under 0.05 eV Å. The fit gives about 0.026, which is too small to be resolved here."]}, "run_times": {"this_property": ["r²SCAN+SOC single point with band energies (7 atoms, 108 k-points, with a search for the band edges over many further k-points): 15 s on 16 vCPUs (AMD EPYC)."]}}